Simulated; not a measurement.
{"formula": "ZrZn2Sn", "space_group": "P4/mmm", "property": "orbital make-up of the electronic states", "method": {"name": "r²SCAN, with Löwdin's projections of the states", "program": "our DFT code", "known_error": "In our tests on 61 crystals, our DFT code and VASP agreed within 0.05 eV on a centre and 1 point on a share nine times in ten, but another choice of orbitals often changes a share by 10 to 60% of itself, and typically moves a centre by 0.1 eV, or by 0.3 for an early metal's d and 0.7 for a metal's p."}, "notes": ["Our DFT code projects the states on free atoms' orbitals, made orthogonal by Löwdin's method, and our own script averages over energy, so counts and shares are approximate.", "A shell's centre is the mean energy of the middle 80% of its filled states, over all its element's atoms, and its marks are the means around their 10% and 90% points. Its count includes its share of the bonds, so a formally empty shell has one too.", "In our tests against measurement (in arXiv:1505.05245 and arXiv:2007.11150), r²SCAN put the d states of Zn and Cd 1.6 to 3.2 eV too high.", "Energies are from the Fermi level, and states are counted down to −17 eV. A shell may have gaps between its marks, so its centre is a mean and needn't be a level. Weight in a distant band can pull a mark far out, and the centre too.", "Densities of states are of both spins, and are converged to about 5%, except beside narrow peaks and in dips. Those at the Fermi level are averaged over about 0.1 eV, so beside a steep edge they take in its tail.", "The rest of the states lies in shells that aren't named, such as most elements' outer s, or in no orbital, as between the atoms. Most metals' empty p shells aren't projected on, so their neighbours' counts and shares take in part of that weight.", "These states are calculated without spin–orbit coupling, which would split Sn 5p."], "structure": {"cell": {"a": 4.169, "c": 4.171}, "sites": [["Zr", "1a", 0, 0, 0], ["Zn", "2e", 0, 0.5, 0.5], ["Sn", "1c", 0.5, 0.5, 0]], "relaxed_in": "r²SCAN", "starting_structure": "a calculated one from the Alexandria database"}, "values": {"filled_shells": {"Zr 4d": {"electrons_per_atom": 3.8, "centre_eV": -2.38, "lower_mark_eV": -6.3, "upper_mark_eV": -0.5}, "Zn 3d": {"electrons_per_atom": 10.0, "centre_eV": -7.79, "lower_mark_eV": -8.0, "upper_mark_eV": -7.5}, "Sn 5s": {"electrons_per_atom": 1.5, "centre_eV": -8.48, "lower_mark_eV": -10.3, "upper_mark_eV": -4.5}, "Sn 5p": {"electrons_per_atom": 3.3, "centre_eV": -3.87, "lower_mark_eV": -7.4, "upper_mark_eV": -1.5}}, "states_at_the_fermi_level_per_eV_per_atom": 0.26, "mean_states_per_eV_per_atom_in_ranges_from_the_fermi_level": {"−1.5 to 0 eV": 0.31, "−0.3 to 0 eV": 0.27, "0 to 0.3 eV": 0.25, "0 to 1.5 eV": 0.45}, "shares_at_the_fermi_level_percent": {"Zr 4d": 59, "Sn 5p": 16, "Sn 5s": 2, "Zn 3d": 2, "the rest": 21}, "states_at_the_fermi_level_per_eV_per_atom_of_its_element": {"Zr 4d": 0.61, "Zn 3d": 0.008, "Sn 5s": 0.02, "Sn 5p": 0.17}}, "ground_state": {"method": "r²SCAN", "program": "our DFT code", "energy_above_hull_meV_per_atom": 0, "magnetic_order": "none"}, "notes_on_the_results": {"notes": ["Within 1.5 eV of the Fermi level the density of states, per eV and atom and averaged over about 0.1 eV, is highest (0.62) at +1.10 eV. Within 1.5 eV of the Fermi level it is lowest (0.25) at +0.10 eV."]}, "run_times": {"this_property": ["Our DFT code, r²SCAN single point with density of states (4 atoms, 9×9×9 k-mesh, 16×16×16 k-mesh for the density of states): 19 s on 4 vCPUs (AMD EPYC)."]}}